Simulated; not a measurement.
{"step": "RhH(CO)4* → Rh(CO)4* + H*", "covered_by": "CO*, 8 in the cell, or 7.9 a nm²", "face": "Rh(111)", "about": "Part of a network of reactions for the thermal atomic layer deposition of Rh on itself. The slab was cut from the crystal at rev-vdW-DF2's lattice (a = 3.811 Å), and is 6.6 Å thick, with its lowest 50% of atoms held. In rev-vdW-DF2's tests of this slab with Cl, CO and an adatom, a finer k-mesh than the energies' moved an energy of adsorption by up to 0.01 eV (0.6%), a wider cell (where the site was the same) by 0.04 eV (2.1%), and more held layers by 0.06 eV (3.0%), where the percentages are of those energies' mean size. The clean slab has no moment in rev-vdW-DF2, but r²SCAN+rVV10 has a magnetic state that is 3 meV an atom lower, which isn't used.", "method": "Plane-wave PAW DFT in our DFT code. rev-vdW-DF2 made the structures and vibrations, from starts that learned potentials proposed, and r²SCAN+rVV10, optB88-vdW and RPBE are single points on those structures. optB88-vdW is close kin to rev-vdW-DF2, so their agreement shows little. RPBE has no dispersion, so it binds large fragments too weakly, to the slab and to each other. A star marks what is adsorbed. Energies are electronic, with no zero-point energy unless they say so. PET-MAD ran with D3 dispersion. The slab is Rh64, with its lowest 32 atoms held, in a cell of 1.01 nm² by 25 Å, with a dipole correction. Its k-mesh is 2×2 shifted for structures and 3×3 shifted for energies, which are extrapolated from a Gaussian smearing of 0.2 eV. Each energy had a search for lower electronic states. rev-vdW-DF2's also tested for a magnet, and the other methods have spin only where it found one. In a bond or a structure the slab's atoms are marked (s) and the layer's (l), and z is from the slab's highest atom under the layer alone. Atoms count as bonded within 1.22 times the sum of their covalent radii plus 0.1 Å, and hollows of different stacking aren't told apart. Wavenumbers are with the slab held still, so by the reduced mass the stretch of a bond to one of its atoms is too low, by up to about half where that atom is much the lighter. The layer is held still too, so the stretch of a heavy atom's bond to one of its light atoms can be several times too low. The layer's copies are spectators, and whatever the equation names is added to them. Every structure has that same count, which stay whole on the slab but are arranged anew, and its energy is taken against the layer alone, as its own search arranged it, which needn't be the lowest way. What is added can squeeze the spectators into the rest of a small cell, which can cost more than on a wide face at this coverage. Only a metal atom that is added, bare or in a complex, may bond to spectators, and not if one of its ligands is their like. Any other bond to one counts as another species, and so as another step. Whether such a layer would form, or last at a process's temperature, isn't tested here. Each reactant and product is at its lowest found, in a cell of its own with the whole layer. But RhH(CO)4* was sought by landing the free molecule, so a lower form may lie behind a barrier. A path may pass through such a form, and the values still count from the given one.", "the_layer_alone_in_rev-vdW-DF2": {"copies_by_their_bonds": {"C to 3 Rh": 8}}, "search": "The learned potential PET-MAD began 18 scans and 40 guesses with the bonds half made, tried tops in 96 further arrangements of the spectators, and refined the lowest. A further search put DFT's top on the clean face among the spectators. DFT tried only the lowest few paths, and a lower one may exist. Moves between sites, of the spectators too, are taken to be faster than the step.", "known_errors": ["Against 15 barriers of small molecules on Ru, Rh, Ir and NiAl, derived from measurements (three are those of functionals that match molecular beams, one of them RPBE), the mean absolute error was 0.41 eV (46% of the mean size) in rev-vdW-DF2, 0.50 (55%) in r²SCAN+rVV10, 0.35 (39%) in optB88-vdW and 0.16 (18%) in RPBE. On average rev-vdW-DF2 put the 7 from the gas 0.56 eV (77%) too low, the 5 splittings on the surface 0.29 eV (31%) too low and the 3 recombinations 0.28 eV (22%) too high. In rev-vdW-DF2, 29 differences between them of over 0.2 eV (0.87 on average) were 58% off, and 86% had the right sign. So rev-vdW-DF2 missed our pass mark (0.2 eV and 25%, with differences under 50% off and 85% right in sign). RPBE met it. Trends between faces are barely tested. No measured case had a halogen, a precursor or a large ligand, or was on Mo or a silicide.", "In all 26 whole reactions that were checked against tabulated enthalpies (of metal halides, carbonyls and RuO₄), all four methods put the way from the gaseous precursor to the film too far uphill, by a mean 1.6 to 1.9 eV a molecule (47% to 57% of the mean size). Their spread doesn't show this error, and how it's shared among the steps is unknown.", "That check is of clean faces. Among spectators only two values were checked, water's binding among O on Ru and CO's barrier to burning among O on Rh (with 0.44 of a layer, against the measured 0.5), and the mean absolute error was 0.18 eV (20% of the mean size) in rev-vdW-DF2, 0.33 (37%) in r²SCAN+rVV10, 0.18 (21%) in optB88-vdW and 0.27 (30%) in RPBE. These are too few for a pass.", "A lower arrangement may exist. A fragment that is no step's reactant has seldom had such a start.", "Of 161 random states and tops on covered faces, a search twice as long from another seed found one lower by over 0.1 eV for 29 (18%), by 1.12 eV at most, and only a higher one for 25. It found one for 1 of the 2 that had none.", "In 14 random cases with no spin in the narrower cells, VASP's r²SCAN+rVV10 gave the saddles' heights over their two ends within 0.008 eV of this program's on average (1.0% of their mean size), and 0.04 eV at worst."], "outcome": "On the lowest proposed path DFT couldn't converge this step's saddle, so the barrier is only an estimate, which may be too high or too low. The top is no stationary point: DFT relaxed it with its reacting coordinates held where PET-MAD's path was highest, and with springs on any other bond within the adsorbate that was about to part. ", "top_above_the_reactants_eV": {"clean": {"rev-vdW-DF2": 0.04, "r²SCAN+rVV10": 0.05, "optB88-vdW": 0.03, "RPBE": 0.05}}, "top_above_the_free_molecule_eV": {"clean": {"rev-vdW-DF2": -3.7, "r²SCAN+rVV10": -4.35, "optB88-vdW": -3.6, "RPBE": -1.95}}, "entrance": "PET-MAD pressed the molecule through the layer onto the slab and lifted it off in several ways, and DFT relaxed only the highest point of the lowest one or two, with the height of its centre held and springs that keep its bonds from stretching far, which can raise it. A point whose layer then moved by over 0.8 Å is passed over, so the easiest way in may be lower. It lay 5.0 Å from the slab, and at -0.33 eV against the free molecule in rev-vdW-DF2. So no clear barrier over the gas was seen, but the potential may hide one further in.", "in_rev-vdW-DF2": {"apart": {"RhH(CO)4*": "Rh to 3 Rh; C to 3 Rh; C to 1 Rh; H to 1 Rh", "H*": "H to 3 Rh"}, "at_the_top": {"bonds_to_the_slab_Å": {"Rh1–Rh(s)": [2.69, 2.71, 2.88], "C4–Rh(s)": [2.03, 2.04, 2.33], "C8–Rh(s)": [1.98], "H10–Rh(s)": [1.6]}, "own_bonds_Å": {"Rh1–C2": 1.92, "C2–O3": 1.14, "Rh1–C4": 2.42, "C4–O5": 1.2, "Rh1–C6": 1.93, "C6–O7": 1.14, "Rh1–C8": 2.02, "C8–O9": 1.18}, "bader_charge_e": -0.06, "bader_charges_e": {"Rh1": 0.54, "C2": 1.06, "O3": -1.05, "C4": 0.68, "O5": -1.05, "C6": 1.06, "O7": -1.05, "C8": 0.84, "O9": -1.08}, "work_function_eV": {"the_layer_alone": 7.17, "with_it": 6.31}, "wavenumbers_cm-1": "403i 60 62 70 84 87 95 127 128 165 195 237 255 339 349 351 359 377 386 392 407 425 450 467 553 1659 1778 1875 2052 2088", "to_the_nearest_spectators_Å": ["H10–C(l) 2.40", "H10–C(l) 2.59", "C4–C(l) 3.00"], "structure_Å": "Rh1 0.00 0.00 2.23; C2 0.04 1.38 3.57; O3 -0.04 2.16 4.39; C4 2.28 0.03 1.41; O5 2.46 0.06 2.60; C6 -0.25 -1.35 3.58; O7 -0.38 -2.09 4.45; C8 -1.96 0.35 1.87; O9 -2.86 0.28 2.63; H10 -0.44 -2.27 1.21; Rh(s) -0.20 -1.36 -0.08; Rh(s) -1.59 0.90 0.01; Rh(s) 1.15 0.93 -0.03; Rh(s) 3.84 0.92 -0.07; Rh(s) 2.51 -1.40 -0.01; C(l) -0.28 -4.66 1.46; C(l) -2.92 -2.98 1.39; C(l) 2.49 -2.96 1.40"}}, "notes": ["On the clean face, the Rh–H distance is already 2.10 Å in the minimum before the saddle, which is past what counts as a bond. "], "doubts": ["Some of these results are doubtful; see the notes after them."], "notes_on_the_results": {"doubts": ["RhH(CO)4* has a ligand that touches its Rh only by another atom than the usual C, which is 2.70 Å away.", "RhH(CO)4* has a pose 0.34 eV lower in rev-vdW-DF2 that counts as broken, though its Rh–O distance is only 2.60 Å, so its energy depends on where a bond is taken to end.", "RhH(CO)4* is 0.54 eV higher in rev-vdW-DF2 in the lowest pose found with no bond past the usual limit.", "In rev-vdW-DF2 1 of 5 starts of RhH(CO)4* didn't stay as they were. The lowest of those became RhH(CO)3* + CO*, 0.34 eV below the given state, which may be short-lived.", "RhH(CO)4* on the clean face is 0.26 eV higher in rev-vdW-DF2 in the lowest pose found with no bond past the usual limit.", "In rev-vdW-DF2 3 of 5 starts of RhH(CO)4* on the clean face didn't stay as they were. The lowest of those became RhH(CO)3* + CO*, 0.46 eV below the given state, which may be short-lived.", "On PET-MAD 87 of 112 starts of RhH(CO)4* on the clean face broke up, so it may split as it lands. Its state is only the lowest that stayed whole.", "Another path has a saddle in rev-vdW-DF2, at +0.76 eV from this top."]}, "run_times": ["a search for a fragment's layers with the learned potential PET-MAD (104 atoms): 1,546 s on 16 vCPUs (AMD EPYC).", "anneals by molecular dynamics, and relaxations with a learned potential, and not DFT (80 atoms): 103 s on one shared H100.", "relaxations with a learned potential, and not DFT (80 atoms): 1 s on one shared H100.", "rev-vdW-DF2 relaxation of a slab in our DFT code, 4 runs (80 atoms): 43 to 122 s each on 16 vCPUs (AMD EPYC).", "rev-vdW-DF2 single point on a slab in our DFT code, with a search for lower electronic states, 3 runs (80 to 90 atoms): 28 to 301 s each on 16 vCPUs (AMD EPYC).", "a search for a fragment's poses with the learned potential PET-MAD (74 atoms): 1,387 s on 16 vCPUs (AMD EPYC).", "a search for a step's saddles with the learned potential PET-MAD, 3 runs (74 to 90 atoms): 723 to 2,003 s each on 16 vCPUs (AMD EPYC, Intel Xeon).", "a search for a fragment's poses among spectators with the learned potential PET-MAD (90 atoms): 781 s on 16 vCPUs (AMD EPYC).", "rev-vdW-DF2 search for a saddle and its ends in our DFT code, with the learned potential PET-MAD choosing the steps, 3 runs (90 atoms): 502 to 1,955 s each on 16 vCPUs (AMD EPYC, Intel Xeon).", "r²SCAN+rVV10 single point on a slab in our DFT code, with a search for lower electronic states, 2 runs (80 to 90 atoms): 123 to 188 s each on 16 vCPUs (AMD EPYC).", "optB88-vdW single point on a slab in our DFT code, with a search for lower electronic states, 2 runs (80 to 90 atoms): 46 to 77 s each on 16 vCPUs (AMD EPYC).", "RPBE single point on a slab in our DFT code, with a search for lower electronic states, 2 runs (80 to 90 atoms): 36 to 99 s each on 16 vCPUs (AMD EPYC, Intel Xeon).", "rev-vdW-DF2 force constants of an adsorbate by finite differences in our DFT code, 2 runs (90 atoms): 506 to 517 s each on 16 vCPUs (AMD EPYC)."]}